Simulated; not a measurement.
{"formula": "Ca2Mo2Si2C", "space_group": "C2/m", "property": "electric field gradients and quadrupole couplings", "method": {"name": "r²SCAN", "program": "dft", "known_error": "In our tests on 74 crystals, 83 quadrupole couplings of various elements lay typically 10% from the measured ones, and within 25% four times in five, though small ones can be far off."}, "notes": ["The gradients are for atoms at rest. Vzz is the tensor's principal value of largest size. A coupling is the size of eQVzz/h, for the isotope's tabulated quadrupole moment Q (Stone, IAEA, INDC(NDS)-0833, 2021)."], "caution": "Some of these results are doubtful; see the notes after them.", "values": {"sites": {"Ca": {"Vzz_1e21_V_per_m2": -0.25, "asymmetry": 0.45, "Vzz_axis": "at 52° to its shortest bond (to C)", "isotope": "43Ca", "quadrupole_coupling_size_MHz": 0.249, "highest_NQR_line_MHz": 0.052}, "Mo": {"Vzz_1e21_V_per_m2": -6.89, "asymmetry": 0.28, "isotope": "95Mo", "quadrupole_coupling_size_MHz": 3.67, "highest_NQR_line_MHz": 1.08}, "Si": {"Vzz_1e21_V_per_m2": 2.64, "asymmetry": 0.46}, "C": {"Vzz_1e21_V_per_m2": -3.23, "asymmetry": 0.44}}}, "structure": {"cell": {"a": 11.096, "b": 3.937, "c": 7.299, "beta": 126.83}, "sites": [["Ca", "4i", 0.4268, 0, 0.7022], ["Mo", "4i", 0.2056, 0, 0.0787], ["Si", "4i", 0.135, 0, 0.6733], ["C", "2a", 0, 0, 0]], "relaxed_in": "r²SCAN", "starting_structure": "a calculated one from the Alexandria database"}, "ground_state": {"method": "r²SCAN", "program": "dft", "energy_above_hull_meV_per_atom": 79, "magnetic_order": "none"}, "notes_on_the_results": {"notes": ["At Mo, Si and C, a coarser mesh of k-points may change the gradient by up to a quarter, or by 0.04 × 10²¹ V/m² where it is small."]}, "run_times": {"this_property": ["r²SCAN single point with electric field gradients, 2 runs (7 atoms): 10 s (1,536 k-points) and 23 s (3,267 k-points) on 16 vCPUs (Intel Xeon)."]}}